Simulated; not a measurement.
{"formula": "OsSi2", "space_group": "Cmce", "property": "band gap", "method": {"name": "HSE06, without phonons or spin–orbit coupling, but for the values that name the coupling", "program": "dft"}, "notes": ["HSE06's band edges were sought on its k-mesh, at points where the ground state's bands lie at or near their edges, and where its own levels pointed to a narrower gap. So a place that symmetry doesn't fix is usually taken from those bands, and is only rough.", "The change that spin–orbit coupling makes to the gap is from HSE06 made self-consistent with it.", "Coordinates of k are in the reciprocal axes of the conventional cell."], "structure": {"cell": {"a": 10.17, "b": 8.108, "c": 8.222}, "sites": [["Os", "8d", 0.2155, 0, 0], ["Os", "8f", 0, 0.189, 0.1828], ["Si", "16g", 0.127, 0.0519, 0.7247], ["Si", "16g", 0.1279, 0.2225, 0.4423]], "relaxed_in": "r²SCAN", "starting_structure": "a calculated one from the Materials Project"}, "values": {"band_gap_eV": 1.43, "gap_type": "indirect", "valence_top_at": "near k = (0, 0, 0.33)", "conduction_bottom_at": "Γ", "least_direct_gap_eV": 1.56, "least_direct_gap_at": "Γ", "band_gap_with_spin_orbit_eV": 1.4, "least_direct_gap_with_spin_orbit_eV": 1.5}, "measured": ["Measured: band gap 1.4 eV (orthorhombic).", "Measured: band gap 1.4 eV (β-FeSi2 type, orthorhombic, 300 K, indirect)."], "ground_state": {"method": "r²SCAN", "program": "dft", "energy_above_hull_meV_per_atom": 0, "band_gap_eV": 1.1, "band_gap_with_spin_orbit_eV": 1.08, "magnetic_order": "none"}, "notes_on_the_results": {"notes": ["At their nearest, the two edges' k-points lie 0.25 Å⁻¹ apart."], "on_the_method": {"known_error": "In our tests on 13 compounds of Ru, Rh or Os without moments, to which it gave under 2.3 eV, HSE06's gap was always wider than the measured one, by 0.35 eV on average."}}, "run_times": {"this_property": ["HSE06 single point with band energies, 2 runs (24 atoms): 19 s (16 k-points, bands at 1 k-point) and 52 s (48 k-points, bands at 6 k-points) on 16 vCPUs (AMD EPYC).", "HSE06+SOC single point with band energies (24 atoms, 16 k-points, bands at 1 k-point): 1.7 min on 32 vCPUs (AMD EPYC).", "Together these used 72 vCPU-minutes."]}}